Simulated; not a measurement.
{"series": "A free film of a compound in the phase polar orthorhombic (Pca2₁) with (001) faces, 2 layers of cations thick, with its lattice free, bare", "what_changes": "the compound", "about": "These values are gathered from the members' own records, and the series may have further members that aren't given here. A pair of members is compared in the methods that have both. The methods disagree on it if two put it in opposite orders, each by more than any stated margin, and it's otherwise too close to tell if one is within that margin. Signs are counted likewise. A percentage is null where the mean size is within the margin. Agreement between methods doesn't show that they're right.", "quantities": [{"quantity": "the film's energy over the compound's usual crystal, in meV per cation", "methods_and_checks": ["Single points, in VASP unless another code is named, on r²SCAN+rVV10 structures that the learned potential PET-MAD searched, at 0 K with static nuclei. One-shot HSE06 is HSE06's energy and levels on r²SCAN+rVV10's orbitals, without self-consistency. r²SCAN+rVV10's bare surface energies, as means over Wulff shapes, against 17 measured on oxides, nearly all by calorimetry on powders: 28% off on average (our mark is 25%), and 7 are too large in size; the changes between them are 79% off (mark 50%), and 37 of 49 go the right way. This missed our marks. The measurements disagree too: monoclinic ZrO2 has 3.45 J/m² by its heat of solution (Radha et al., 2009), and 1.93 by that of adsorbing water (Drazin and Castro, 2015). r²SCAN+rVV10's shifts of the outer atoms, against 18 from diffraction on TiO2, Al2O3, MgO and ZnO: 64% off on average (our mark is 40%), and 12 are too large in size; 16 of 18 have the right sign. This missed our marks. A search with twice the effort, from another seed, found a lower form, by over 0.02 J/m², in 0 of 40 bare films that keep their phase. The largest gain was 0.00 J/m², or 0% of their mean surface energy. The records give the forms so found, but a film with no such start may have missed as much."], "members": [{"member": "HfO2", "note": "It has left its phase, as it was cut. DFT relaxed no start in that phase.", "r²SCAN+rVV10": 929.2, "r²SCAN": 748.8, "PBEsol": 699.0, "LDA": 885.1, "one-shot HSE06": 619.7, "HSE06": 619.0}, {"member": "ZrO2", "note": "It has left its phase, as it was cut. DFT relaxed no start in that phase.", "r²SCAN+rVV10": 853.5, "r²SCAN": 683.8, "PBEsol": 639.5, "LDA": 830.7, "one-shot HSE06": 568.2, "HSE06": 571.0}, {"member": "Hf0.5Zr0.5O2", "note": "It has left its phase, as it was cut. DFT relaxed no start in that phase.", "r²SCAN+rVV10": 888.0, "r²SCAN": 712.9, "PBEsol": 668.0, "LDA": 857.3, "one-shot HSE06": 592.1, "HSE06": 593.1}], "agreement": {"margin": 8.0, "all methods": {"on_each_member's_sign": {"agree": 3, "disagree": 0}, "on_each_pair's_order": {"agree": 3, "disagree": 0}}, "r²SCAN against r²SCAN+rVV10": {"on_each_member's_sign": {"agree": 3, "disagree": 0}, "on_each_pair's_order": {"agree": 3, "disagree": 0}, "mean_difference": -175.0, "mean_absolute_difference_as_percent_of_the_mean_size": 19.7, "mean_absolute_difference_in_changes_between_members_as_percent_of_their_mean_size": 14.1}, "PBEsol against r²SCAN+rVV10": {"on_each_member's_sign": {"agree": 3, "disagree": 0}, "on_each_pair's_order": {"agree": 3, "disagree": 0}, "mean_difference": -221.0, "mean_absolute_difference_as_percent_of_the_mean_size": 24.9, "mean_absolute_difference_in_changes_between_members_as_percent_of_their_mean_size": 21.4}, "LDA against r²SCAN+rVV10": {"on_each_member's_sign": {"agree": 3, "disagree": 0}, "on_each_pair's_order": {"agree": 3, "disagree": 0}, "mean_difference": -32.5, "mean_absolute_difference_as_percent_of_the_mean_size": 3.7, "mean_absolute_difference_in_changes_between_members_as_percent_of_their_mean_size": 28.1}, "one-shot HSE06 against r²SCAN+rVV10": {"on_each_member's_sign": {"agree": 3, "disagree": 0}, "on_each_pair's_order": {"agree": 3, "disagree": 0}, "mean_difference": -297.0, "mean_absolute_difference_as_percent_of_the_mean_size": 33.4, "mean_absolute_difference_in_changes_between_members_as_percent_of_their_mean_size": 32.0}, "HSE06 against r²SCAN+rVV10": {"on_each_member's_sign": {"agree": 3, "disagree": 0}, "on_each_pair's_order": {"agree": 3, "disagree": 0}, "mean_difference": -296.0, "mean_absolute_difference_as_percent_of_the_mean_size": 33.2, "mean_absolute_difference_in_changes_between_members_as_percent_of_their_mean_size": 36.6}}}, {"quantity": "the film's gap, in eV", "methods_and_checks": ["Single points, in VASP unless another code is named, on r²SCAN+rVV10 structures that the learned potential PET-MAD searched, at 0 K with static nuclei. One-shot HSE06 is HSE06's energy and levels on r²SCAN+rVV10's orbitals, without self-consistency. The crystals' ionisation energies in HSE06, one-shot or self-consistent, against 9 from photoemission on oxides and GaN: 7% off on average (our mark is 10%), and 3 are too large in size; the changes between them are 71% off (mark 50%), and 24 of 27 go the right way. This missed our marks. A search with twice the effort, from another seed, found a lower form, by over 0.02 J/m², in 0 of 40 bare films that keep their phase. The largest gain was 0.00 J/m², or 0% of their mean surface energy. The records give the forms so found, but a film with no such start may have missed as much. One-shot gaps are wider than self-consistent ones by 10% in TiO2, 32% in CeO2, and within 5% of them in our other compounds that had both."], "members": [{"member": "HfO2", "note": "It has left its phase, as it was cut. DFT relaxed no start in that phase.", "r²SCAN+rVV10": 5.61, "one-shot HSE06": 6.91, "HSE06": 6.79}, {"member": "ZrO2", "note": "It has left its phase, as it was cut. DFT relaxed no start in that phase.", "r²SCAN+rVV10": 5.08, "one-shot HSE06": 6.34, "HSE06": 6.22}, {"member": "Hf0.5Zr0.5O2", "note": "It has left its phase, as it was cut. DFT relaxed no start in that phase.", "r²SCAN+rVV10": 5.31, "one-shot HSE06": 6.58, "HSE06": 6.47}], "agreement": {"margin": 0.05, "all methods": {"on_each_member's_sign": {"agree": 3, "disagree": 0}, "on_each_pair's_order": {"agree": 3, "disagree": 0}}, "one-shot HSE06 against r²SCAN+rVV10": {"on_each_member's_sign": {"agree": 3, "disagree": 0}, "on_each_pair's_order": {"agree": 3, "disagree": 0}, "mean_difference": 1.28, "mean_absolute_difference_as_percent_of_the_mean_size": 23.9, "mean_absolute_difference_in_changes_between_members_as_percent_of_their_mean_size": 7.5}, "HSE06 against r²SCAN+rVV10": {"on_each_member's_sign": {"agree": 3, "disagree": 0}, "on_each_pair's_order": {"agree": 3, "disagree": 0}, "mean_difference": 1.16, "mean_absolute_difference_as_percent_of_the_mean_size": 21.8, "mean_absolute_difference_in_changes_between_members_as_percent_of_their_mean_size": 7.5}}}, {"quantity": "the mean strain of the free lattice, in per cent", "methods_and_checks": ["Single points, in VASP unless another code is named, on r²SCAN+rVV10 structures that the learned potential PET-MAD searched, at 0 K with static nuclei. One-shot HSE06 is HSE06's energy and levels on r²SCAN+rVV10's orbitals, without self-consistency. It hasn't been checked against measurements. A search with twice the effort, from another seed, found a lower form, by over 0.02 J/m², in 0 of 40 bare films that keep their phase. The largest gain was 0.00 J/m², or 0% of their mean surface energy. The records give the forms so found, but a film with no such start may have missed as much."], "members": [{"member": "HfO2", "note": "It has left its phase, as it was cut. DFT relaxed no start in that phase.", "r²SCAN+rVV10": -1.1}, {"member": "ZrO2", "note": "It has left its phase, as it was cut. DFT relaxed no start in that phase.", "r²SCAN+rVV10": -1.02}, {"member": "Hf0.5Zr0.5O2", "note": "It has left its phase, as it was cut. DFT relaxed no start in that phase.", "r²SCAN+rVV10": -1.06}]}, {"quantity": "the vacuum's level beside the polarisation's negative face, over that beside its positive one, in eV", "methods_and_checks": ["Single points, in VASP unless another code is named, on r²SCAN+rVV10 structures that the learned potential PET-MAD searched, at 0 K with static nuclei. One-shot HSE06 is HSE06's energy and levels on r²SCAN+rVV10's orbitals, without self-consistency. It hasn't been checked against measurements. A search with twice the effort, from another seed, found a lower form, by over 0.02 J/m², in 0 of 40 bare films that keep their phase. The largest gain was 0.00 J/m², or 0% of their mean surface energy. The records give the forms so found, but a film with no such start may have missed as much."], "members": [{"member": "HfO2", "note": "It has left its phase, as it was cut. DFT relaxed no start in that phase.", "r²SCAN+rVV10": 0.0, "r²SCAN": 0.0, "PBEsol": 0.0, "LDA": 0.0}, {"member": "ZrO2", "note": "It has left its phase, as it was cut. DFT relaxed no start in that phase.", "r²SCAN+rVV10": 0.0, "r²SCAN": 0.0, "PBEsol": 0.0, "LDA": 0.0}, {"member": "Hf0.5Zr0.5O2", "note": "It has left its phase, as it was cut. DFT relaxed no start in that phase.", "r²SCAN+rVV10": 0.0, "r²SCAN": 0.0, "PBEsol": 0.0, "LDA": 0.0}], "agreement": {"margin": 0.05, "all methods": {"on_each_member's_sign": {"agree": 0, "disagree": 0, "too_close_to_tell": 3}, "on_each_pair's_order": {"agree": 0, "disagree": 0, "too_close_to_tell": 3}}, "r²SCAN against r²SCAN+rVV10": {"on_each_member's_sign": {"agree": 0, "disagree": 0, "too_close_to_tell": 3}, "on_each_pair's_order": {"agree": 0, "disagree": 0, "too_close_to_tell": 3}, "mean_difference": 0.0, "mean_absolute_difference_as_percent_of_the_mean_size": null, "mean_absolute_difference_in_changes_between_members_as_percent_of_their_mean_size": null}, "PBEsol against r²SCAN+rVV10": {"on_each_member's_sign": {"agree": 0, "disagree": 0, "too_close_to_tell": 3}, "on_each_pair's_order": {"agree": 0, "disagree": 0, "too_close_to_tell": 3}, "mean_difference": 0.0, "mean_absolute_difference_as_percent_of_the_mean_size": null, "mean_absolute_difference_in_changes_between_members_as_percent_of_their_mean_size": null}, "LDA against r²SCAN+rVV10": {"on_each_member's_sign": {"agree": 0, "disagree": 0, "too_close_to_tell": 3}, "on_each_pair's_order": {"agree": 0, "disagree": 0, "too_close_to_tell": 3}, "mean_difference": 0.0, "mean_absolute_difference_as_percent_of_the_mean_size": null, "mean_absolute_difference_in_changes_between_members_as_percent_of_their_mean_size": null}}}]}